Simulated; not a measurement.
{"material": "amorphous Tb₂O₃ on Si", "family": "amorphous insulators on silicon, germanium and other cubic channels", "design": {"channel": "Si", "host": "Tb", "guest": null, "share": 0.2, "nitrogen": 0}, "what": "one periodic stack of amorphous Tb₂O₃ and Si(001), with two interfaces", "formula": "Tb42O79Si88", "method": "A stack is periodic, with two abrupt interfaces on Si(001), and has no native oxide, interlayer, hydrogen or fixed charge. The insulator has just enough extra anions to take the electrons of the faces' cut bonds. The insulator was melted and quenched between the faces by the learned potential PET-MAD, with every mass set to 25 u, under restraints that keep the channel whole, its back bonds free of anions, the anions apart and the film unpolarised. Then r²SCAN relaxed it for up to about eight steps at one k-point, with the channel's inner planes held, and lined up the two sides by the potentials at their atoms. The insulator's edges are medians over 6 cells of the glass alone, which PET-MAD quenched and r²SCAN relaxed. They are from PBE0 with 1/ε∞ of exact exchange, in one snapshot of PET-MAD's zero-point and 300 K vibrations. The channel's edges are HSE06's at r²SCAN's lattice, with the valence edge raised as spin–orbit coupling raises r²SCAN's. The code is our DFT code, but for the channel's lattice and spin–orbit shift and the glass's ε∞, which are VASP's.", "check_against_measurements": {"summary": "This method failed its check, against internal photoemission from one group on 12 channels and photoemission from seven groups on silicon. Between channels, a change in the insulator's conduction edge over the channel's valence edge was 0.68 eV off (root mean square), where 0.5 was allowed and predicting no change gives 0.70. A change of insulator was 0.69 eV off for electrons, against 0.64, and 0.87 for holes, against 0.92. Without silica, both were about twice as far off as predicting no change. Against internal photoemission, the conduction edges of insulators other than silica lay 0.5 eV too low on silicon, on average, and 0.5 eV too high on germanium. Barriers for holes were 0.7 eV too high on average, and Al₂O₃'s and HfO₂'s on silicon 0.9 to 2.3 eV too high. Nine of the alloy channels weren't compared, SiGe among them. The channel's gap, which the barrier for electrons subtracts, is unchecked, as are the density, the permittivity and the bonds.", "properties": {}}, "known_limit": "Where our DFT code holds a lanthanide's 4f shell in the core, it uses pslibrary's PAW files with an added f projector. That projector was set by agreement with VASP, so a repeat in VASP isn't wholly independent.", "caveats": ["The potential feels no long-range field, and it sets where the ions near the interface end up, and so the interface's dipole. Melting eight pairs again in r²SCAN moved their mean barriers by up to 0.7 eV, and the standard errors leave that out.", "A stack has a gap if r²SCAN gives it over 0.3 eV at its one k-point. The others are averaged in, and the mean is unsound if they are the majority.", "The learned potential treated Tb as Y. DFT has Tb with its 4f shell in the core, so the edges leave out any 4f levels.", "By our own rule, a cell is partly crystallised if its cations' strongest Bragg peak is over half a perfect crystal's. Glassy ones have 0.15 to 0.4 of it, and some lie between.", "The hybrid's gaps of these glasses can miss those of real films by about 2 eV either way. Silica's is 9.9 eV against a measured 8.9 (Afanas'ev and Stesmans, 2000)."], "this_stack": {"electron_barrier_ev": 1.573, "hole_barrier_ev": 2.468, "r2scan_gap_at_one_k_point_ev": 1.168}, "mean_of_all_stacks": {"electron_barrier_ev": 1.455, "hole_barrier_ev": 2.587, "percent_with_a_gap": 100.0}, "partly_crystallised": false, "strongest_bragg_peak_of_the_cations": 0.485, "mean_atom_of_the_channel_faces": {"bonds_to_insulator_anions": 2.0, "bonds_to_insulator_cations": 0.0, "bonds_along_the_face": 0.0, "share_with_under_four_bonds": 0.0}, "largest_force_left_ev_angstrom": 0.216, "quench_ps": 13.8, "structure_from_learned_potential": {"lattice_angstrom": [[10.88, 0.0, 0.0], [0.0, 10.88, 0.0], [0.0, 0.0, 30.44]], "sites_fractional": [["Si", 0.9802, 0.9913, 0.4439], ["Si", 0.2792, 0.278, 0.4518], ["Si", 0.0251, 0.5253, 0.4454], ["Si", 0.2231, 0.7406, 0.4505], ["Si", 0.5345, 0.0261, 0.4558], ["Si", 0.7328, 0.2419, 0.4446], ["Si", 0.4889, 0.4843, 0.4471], ["Si", 0.7852, 0.7725, 0.4474], ["Si", 0.1341, 0.3774, 0.4043], ["Si", 0.3828, 0.1263, 0.4088], ["Si", 0.1249, 0.8792, 0.4021], ["Si", 0.3753, 0.6329, 0.4069], ["Si", 0.6225, 0.3776, 0.4001], ["Si", 0.8716, 0.1301, 0.4005], ["Si", 0.6324, 0.8811, 0.4068], ["Si", 0.882, 0.6293, 0.401], ["Si", 0.0044, 0.2546, 0.3587], ["Si", 0.2563, 0.0042, 0.3601], ["Si", 0.0034, 0.7544, 0.3561], ["Si", 0.2546, 0.5055, 0.3587], ["Si", 0.4986, 0.2474, 0.3579], ["Si", 0.7493, 0.001, 0.3572], ["Si", 0.5028, 0.7545, 0.3609], ["Si", 0.7528, 0.5026, 0.3578], ["Si", 0.125, 0.125, 0.3127], ["Si", 0.375, 0.375, 0.3127], ["Si", 0.125, 0.625, 0.3127], ["Si", 0.375, 0.875, 0.3127], ["Si", 0.625, 0.125, 0.3127], ["Si", 0.875, 0.375, 0.3127], ["Si", 0.625, 0.625, 0.3127], ["Si", 0.875, 0.875, 0.3127], ["Si", 0.0, 0.0, 0.2681], ["Si", 0.25, 0.25, 0.2681], ["Si", 0.0, 0.5, 0.2681], ["Si", 0.25, 0.75, 0.2681], ["Si", 0.5, 0.0, 0.2681], ["Si", 0.75, 0.25, 0.2681], ["Si", 0.5, 0.5, 0.2681], ["Si", 0.75, 0.75, 0.2681], ["Si", 0.125, 0.375, 0.2234], ["Si", 0.375, 0.125, 0.2234], ["Si", 0.125, 0.875, 0.2234], ["Si", 0.375, 0.625, 0.2234], ["Si", 0.625, 0.375, 0.2234], ["Si", 0.875, 0.125, 0.2234], ["Si", 0.625, 0.875, 0.2234], ["Si", 0.875, 0.625, 0.2234], ["Si", 0.0, 0.25, 0.1787], ["Si", 0.25, 0.0, 0.1787], ["Si", 0.0, 0.75, 0.1787], ["Si", 0.25, 0.5, 0.1787], ["Si", 0.5, 0.25, 0.1787], ["Si", 0.75, 0.0, 0.1787], ["Si", 0.5, 0.75, 0.1787], ["Si", 0.75, 0.5, 0.1787], ["Si", 0.125, 0.125, 0.134], ["Si", 0.375, 0.375, 0.134], ["Si", 0.125, 0.625, 0.134], ["Si", 0.375, 0.875, 0.134], ["Si", 0.625, 0.125, 0.134], ["Si", 0.875, 0.375, 0.134], ["Si", 0.625, 0.625, 0.134], ["Si", 0.875, 0.875, 0.134], ["Si", 0.9962, 0.0003, 0.0894], ["Si", 0.2495, 0.2515, 0.0917], ["Si", 0.0004, 0.4989, 0.0882], ["Si", 0.2493, 0.7467, 0.0879], ["Si", 0.5021, 0.0003, 0.0877], ["Si", 0.7496, 0.2491, 0.0871], ["Si", 0.4957, 0.5029, 0.0881], ["Si", 0.7459, 0.7552, 0.0877], ["Si", 0.1278, 0.3692, 0.0451], ["Si", 0.3726, 0.1302, 0.0472], ["Si", 0.1178, 0.8697, 0.0457], ["Si", 0.3676, 0.6223, 0.0397], ["Si", 0.6173, 0.3724, 0.0436], ["Si", 0.8764, 0.1235, 0.0415], ["Si", 0.6236, 0.8812, 0.0383], ["Si", 0.8733, 0.626, 0.0446], ["Si", 0.0367, 0.2165, 0.0005], ["Si", 0.2367, 0.0092, 0.0068], ["Si", 0.9764, 0.7667, 0.9983], ["Si", 0.2552, 0.4744, 0.9955], ["Si", 0.4691, 0.2704, 0.9984], ["Si", 0.7716, 0.9895, 0.9921], ["Si", 0.513, 0.7321, 0.9961], ["Si", 0.7276, 0.5176, 0.003], ["O", 0.1297, 0.6252, 0.4649], ["Tb", 0.9676, 0.8971, 0.5431], ["O", 0.9786, 0.5278, 0.8618], ["O", 0.0411, 0.9824, 0.7659], ["O", 0.1428, 0.2568, 0.6068], ["O", 0.6179, 0.927, 0.6163], ["O", 0.5307, 0.6087, 0.8484], ["O", 0.7859, 0.3075, 0.4889], ["O", 0.3857, 0.3817, 0.4627], ["O", 0.2858, 0.4984, 0.56], ["O", 0.8951, 0.2026, 0.5804], ["O", 0.5277, 0.7134, 0.7663], ["O", 0.4723, 0.9122, 0.6924], ["Tb", 0.8854, 0.3572, 0.8143], ["O", 0.8541, 0.1785, 0.7726], ["Tb", 0.2188, 0.3881, 0.8161], ["O", 0.6564, 0.926, 0.7999], ["O", 0.4993, 0.9715, 0.5046], ["Tb", 0.6888, 0.7056, 0.8142], ["O", 0.7934, 0.4812, 0.6513], ["O", 0.8999, 0.8558, 0.6285], ["Tb", 0.1616, 0.664, 0.8982], ["O", 0.2336, 0.0612, 0.8814], ["O", 0.0695, 0.2501, 0.8107], ["Tb", 0.3981, 0.9248, 0.9084], ["Tb", 0.0891, 0.551, 0.5494], ["Tb", 0.6437, 0.84, 0.5486], ["Tb", 0.6771, 0.2054, 0.8979], ["O", 0.003, 0.2696, 0.9527], ["O", 0.3625, 0.3714, 0.9795], ["O", 0.3542, 0.9992, 0.6121], ["Tb", 0.8538, 0.9914, 0.7971], ["Tb", 0.4781, 0.5671, 0.7154], ["O", 0.7788, 0.9898, 0.708], ["Tb", 0.5556, 0.4073, 0.8171], ["O", 0.7704, 0.4831, 0.9528], ["O", 0.4704, 0.535, 0.6284], ["Tb", 0.379, 0.2417, 0.8943], ["O", 0.7408, 0.5026, 0.793], ["Tb", 0.7243, 0.2054, 0.7187], ["O", 0.3919, 0.262, 0.8189], ["Tb", 0.1687, 0.9361, 0.8287], ["O", 0.9536, 0.6642, 0.692], ["Tb", 0.9537, 0.4483, 0.9237], ["O", 0.2874, 0.4455, 0.6977], ["O", 0.5345, 0.1359, 0.733], ["Tb", 0.1574, 0.6046, 0.6964], ["Tb", 0.3877, 0.2771, 0.7205], ["O", 0.9038, 0.324, 0.704], ["Tb", 0.9541, 0.3495, 0.6311], ["O", 0.4491, 0.766, 0.5654], ["Tb", 0.4898, 0.7631, 0.6392], ["O", 0.9115, 0.4788, 0.5748], ["O", 0.3397, 0.7005, 0.6878], ["Tb", 0.5052, 0.0728, 0.6502], ["O", 0.3943, 0.4853, 0.7782], ["O", 0.8745, 0.8752, 0.9827], ["O", 0.1356, 0.1078, 0.9862], ["O", 0.3468, 0.9426, 0.7934], ["Tb", 0.4716, 0.5621, 0.5558], ["O", 0.7499, 0.0333, 0.9419], ["O", 0.6896, 0.655, 0.576], ["O", 0.5061, 0.0762, 0.8796], ["Tb", 0.7681, 0.5127, 0.5238], ["Tb", 0.8877, 0.8525, 0.9037], ["O", 0.8554, 0.7726, 0.776], ["Tb", 0.964, 0.8708, 0.7009], ["O", 0.2356, 0.1457, 0.7092], ["O", 0.1039, 0.5104, 0.6329], ["O", 0.8926, 0.8747, 0.4629], ["O", 0.9661, 0.4841, 0.4919], ["O", 0.2485, 0.8101, 0.4961], ["Tb", 0.3291, 0.9247, 0.5464], ["O", 0.0093, 0.4872, 0.7653], ["O", 0.1868, 0.7332, 0.7645], ["Tb", 0.1708, 0.0625, 0.6406], ["O", 0.0073, 0.7199, 0.9483], ["Tb", 0.5098, 0.078, 0.8058], ["O", 0.8694, 0.2967, 0.8827], ["O", 0.6317, 0.6926, 0.6851], ["O", 0.1748, 0.5245, 0.9544], ["O", 0.5186, 0.2058, 0.9545], ["Tb", 0.2927, 0.8818, 0.7249], ["Tb", 0.8336, 0.5164, 0.7207], ["Tb", 0.8138, 0.0305, 0.6291], ["O", 0.3117, 0.9381, 0.9696], ["O", 0.2966, 0.7944, 0.8699], ["O", 0.6582, 0.2287, 0.826], ["Tb", 0.6157, 0.3917, 0.6366], ["O", 0.6387, 0.3771, 0.5638], ["Tb", 0.725, 0.1992, 0.5449], ["O", 0.2245, 0.2305, 0.4976], ["Tb", 0.0786, 0.1851, 0.542], ["O", 0.7439, 0.7199, 0.4948], ["O", 0.211, 0.5766, 0.8377], ["Tb", 0.3652, 0.6826, 0.8104], ["Tb", 0.2829, 0.4037, 0.6248], ["O", 0.995, 0.7141, 0.5612], ["O", 0.6008, 0.3919, 0.7141], ["O", 0.203, 0.3271, 0.8842], ["Tb", 0.0226, 0.6556, 0.8025], ["O", 0.9403, 0.0156, 0.8627], ["O", 0.4888, 0.7525, 0.9433], ["Tb", 0.8649, 0.6542, 0.619], ["O", 0.5549, 0.3823, 0.8905], ["O", 0.7434, 0.725, 0.8849], ["Tb", 0.0388, 0.1764, 0.736], ["O", 0.7851, 0.9892, 0.5519], ["Tb", 0.06, 0.1808, 0.884], ["Tb", 0.6344, 0.858, 0.7275], ["O", 0.6187, 0.6194, 0.9897], ["O", 0.1278, 0.003, 0.5684], ["O", 0.0163, 0.0504, 0.4909], ["O", 0.5615, 0.5322, 0.4904], ["O", 0.0418, 0.7895, 0.8598], ["O", 0.9844, 0.0914, 0.6699], ["O", 0.1489, 0.8842, 0.6773], ["Tb", 0.6078, 0.5873, 0.9122], ["O", 0.6389, 0.1361, 0.469], ["O", 0.4293, 0.2675, 0.6495], ["O", 0.6838, 0.1894, 0.6435]]}, "structure_after_r2scan": {"lattice_angstrom": [[10.88, 0.0, 0.0], [0.0, 10.88, 0.0], [0.0, 0.0, 30.44]], "sites_fractional": [["Si", 0.978, 0.9854, 0.4441], ["Si", 0.2738, 0.281, 0.4496], ["Si", 0.0183, 0.5233, 0.4414], ["Si", 0.2211, 0.7349, 0.4491], ["Si", 0.5299, 0.0239, 0.4546], ["Si", 0.7296, 0.2388, 0.4449], ["Si", 0.4871, 0.4827, 0.4462], ["Si", 0.7805, 0.7703, 0.4468], ["Si", 0.1306, 0.3769, 0.4019], ["Si", 0.3787, 0.1257, 0.4086], ["Si", 0.1237, 0.877, 0.402], ["Si", 0.3749, 0.6312, 0.406], ["Si", 0.6218, 0.3756, 0.4001], ["Si", 0.8712, 0.1281, 0.4016], ["Si", 0.6293, 0.8803, 0.4065], ["Si", 0.8763, 0.6302, 0.3992], ["Si", 0.0021, 0.2518, 0.358], ["Si", 0.2544, 0.0027, 0.3597], ["Si", 0.0022, 0.7539, 0.3556], ["Si", 0.2538, 0.505, 0.3578], ["Si", 0.4971, 0.2459, 0.3578], ["Si", 0.7487, 0.0005, 0.3573], ["Si", 0.5018, 0.7535, 0.3601], ["Si", 0.7505, 0.5003, 0.357], ["Si", 0.125, 0.125, 0.3127], ["Si", 0.375, 0.375, 0.3127], ["Si", 0.125, 0.625, 0.3127], ["Si", 0.375, 0.875, 0.3127], ["Si", 0.625, 0.125, 0.3127], ["Si", 0.875, 0.375, 0.3127], ["Si", 0.625, 0.625, 0.3127], ["Si", 0.875, 0.875, 0.3127], ["Si", 0.0, 0.0, 0.2681], ["Si", 0.25, 0.25, 0.2681], ["Si", 0.0, 0.5, 0.2681], ["Si", 0.25, 0.75, 0.2681], ["Si", 0.5, 0.0, 0.2681], ["Si", 0.75, 0.25, 0.2681], ["Si", 0.5, 0.5, 0.2681], ["Si", 0.75, 0.75, 0.2681], ["Si", 0.125, 0.375, 0.2234], ["Si", 0.375, 0.125, 0.2234], ["Si", 0.125, 0.875, 0.2234], ["Si", 0.375, 0.625, 0.2234], ["Si", 0.625, 0.375, 0.2234], ["Si", 0.875, 0.125, 0.2234], ["Si", 0.625, 0.875, 0.2234], ["Si", 0.875, 0.625, 0.2234], ["Si", 0.0, 0.25, 0.1787], ["Si", 0.25, 0.0, 0.1787], ["Si", 0.0, 0.75, 0.1787], ["Si", 0.25, 0.5, 0.1787], ["Si", 0.5, 0.25, 0.1787], ["Si", 0.75, 0.0, 0.1787], ["Si", 0.5, 0.75, 0.1787], ["Si", 0.75, 0.5, 0.1787], ["Si", 0.125, 0.125, 0.134], ["Si", 0.375, 0.375, 0.134], ["Si", 0.125, 0.625, 0.134], ["Si", 0.375, 0.875, 0.134], ["Si", 0.625, 0.125, 0.134], ["Si", 0.875, 0.375, 0.134], ["Si", 0.625, 0.625, 0.134], ["Si", 0.875, 0.875, 0.134], ["Si", 0.9961, 0.0008, 0.0901], ["Si", 0.2521, 0.247, 0.0909], ["Si", 0.0032, 0.4962, 0.0891], ["Si", 0.2518, 0.7453, 0.0887], ["Si", 0.5011, 0.9997, 0.0876], ["Si", 0.7495, 0.2489, 0.0873], ["Si", 0.4998, 0.4992, 0.0876], ["Si", 0.7473, 0.7535, 0.0886], ["Si", 0.1299, 0.368, 0.0455], ["Si", 0.3681, 0.1204, 0.0444], ["Si", 0.1166, 0.8671, 0.0482], ["Si", 0.3713, 0.6206, 0.0408], ["Si", 0.6193, 0.3675, 0.0412], ["Si", 0.8768, 0.1247, 0.0421], ["Si", 0.6258, 0.8796, 0.0397], ["Si", 0.8747, 0.622, 0.0466], ["Si", 0.0359, 0.2182, 0.0008], ["Si", 0.2251, 0.9988, 0.0037], ["Si", 0.9766, 0.7636, 0.0019], ["Si", 0.2595, 0.4738, 0.9969], ["Si", 0.4646, 0.2642, 0.9977], ["Si", 0.7738, 0.9875, 0.9943], ["Si", 0.5194, 0.7278, 0.9982], ["Si", 0.7368, 0.5145, 0.0026], ["O", 0.1263, 0.6185, 0.4621], ["Tb", 0.9656, 0.8938, 0.546], ["O", 0.9696, 0.5086, 0.853], ["O", 0.0506, 0.9869, 0.7651], ["O", 0.1404, 0.2562, 0.605], ["O", 0.6126, 0.925, 0.6179], ["O", 0.5417, 0.6176, 0.8507], ["O", 0.7796, 0.3025, 0.4901], ["O", 0.3819, 0.3822, 0.4615], ["O", 0.2791, 0.4965, 0.5611], ["O", 0.8881, 0.1987, 0.5793], ["O", 0.5308, 0.7219, 0.7692], ["O", 0.4542, 0.9171, 0.6933], ["Tb", 0.8719, 0.3487, 0.8146], ["O", 0.8557, 0.1644, 0.7715], ["Tb", 0.2068, 0.4154, 0.8178], ["O", 0.6639, 0.9315, 0.7996], ["O", 0.4934, 0.97, 0.5036], ["Tb", 0.6963, 0.7143, 0.8144], ["O", 0.7907, 0.4742, 0.6499], ["O", 0.9072, 0.8568, 0.6249], ["Tb", 0.2025, 0.7079, 0.9129], ["O", 0.2527, 0.081, 0.8854], ["O", 0.0672, 0.2564, 0.811], ["Tb", 0.4187, 0.951, 0.9145], ["Tb", 0.088, 0.5429, 0.5415], ["Tb", 0.6418, 0.8334, 0.5505], ["Tb", 0.6804, 0.218, 0.8988], ["O", 0.0048, 0.279, 0.9539], ["O", 0.3634, 0.3702, 0.9794], ["O", 0.3488, 0.9918, 0.6125], ["Tb", 0.8659, 0.9858, 0.7998], ["Tb", 0.4676, 0.5737, 0.7188], ["O", 0.7783, 0.9844, 0.7036], ["Tb", 0.5556, 0.4229, 0.8186], ["O", 0.7893, 0.4889, 0.9526], ["O", 0.4611, 0.5404, 0.6292], ["Tb", 0.3739, 0.2529, 0.8921], ["O", 0.7395, 0.5134, 0.7922], ["Tb", 0.7332, 0.2037, 0.7169], ["O", 0.3967, 0.275, 0.8177], ["Tb", 0.1844, 0.9463, 0.8315], ["O", 0.9432, 0.663, 0.6923], ["Tb", 0.9804, 0.4598, 0.9205], ["O", 0.2952, 0.4419, 0.7002], ["O", 0.5444, 0.1327, 0.7306], ["Tb", 0.1478, 0.5862, 0.7035], ["Tb", 0.3886, 0.2741, 0.7229], ["O", 0.8989, 0.3466, 0.7164], ["Tb", 0.9512, 0.338, 0.634], ["O", 0.4458, 0.7624, 0.5659], ["Tb", 0.4681, 0.7671, 0.6412], ["O", 0.9196, 0.4703, 0.5731], ["O", 0.3227, 0.7034, 0.6946], ["Tb", 0.4989, 0.0742, 0.6504], ["O", 0.3857, 0.5058, 0.7835], ["O", 0.8765, 0.8728, 0.9856], ["O", 0.1273, 0.1037, 0.9849], ["O", 0.3522, 0.9796, 0.7919], ["Tb", 0.4653, 0.5574, 0.5559], ["O", 0.7522, 0.0314, 0.9439], ["O", 0.7022, 0.652, 0.5762], ["O", 0.5219, 0.092, 0.8774], ["Tb", 0.7644, 0.51, 0.5238], ["Tb", 0.8991, 0.8576, 0.908], ["O", 0.8741, 0.777, 0.7798], ["Tb", 0.9534, 0.864, 0.7023], ["O", 0.2376, 0.1423, 0.7077], ["O", 0.0933, 0.4935, 0.6415], ["O", 0.8896, 0.8696, 0.462], ["O", 0.9556, 0.4811, 0.4871], ["O", 0.247, 0.7982, 0.4958], ["Tb", 0.3257, 0.9211, 0.5452], ["O", 0.0797, 0.5127, 0.7668], ["O", 0.1979, 0.7706, 0.7816], ["Tb", 0.1641, 0.0657, 0.6399], ["O", 0.015, 0.7187, 0.9523], ["Tb", 0.5197, 0.0892, 0.8054], ["O", 0.8747, 0.2934, 0.8835], ["O", 0.6172, 0.6989, 0.6869], ["O", 0.1844, 0.5316, 0.9559], ["O", 0.5046, 0.1941, 0.9531], ["Tb", 0.2754, 0.8974, 0.7285], ["Tb", 0.8084, 0.5249, 0.7194], ["Tb", 0.8081, 0.0291, 0.6279], ["O", 0.2773, 0.9147, 0.964], ["O", 0.3261, 0.8272, 0.8717], ["O", 0.6728, 0.2514, 0.8252], ["Tb", 0.6066, 0.3943, 0.6376], ["O", 0.6283, 0.3808, 0.5642], ["Tb", 0.7141, 0.1973, 0.5463], ["O", 0.2116, 0.2404, 0.4951], ["Tb", 0.0692, 0.186, 0.5407], ["O", 0.7384, 0.7156, 0.4937], ["O", 0.2207, 0.5954, 0.8536], ["Tb", 0.3716, 0.6948, 0.816], ["Tb", 0.2758, 0.4029, 0.6267], ["O", 0.004, 0.7072, 0.56], ["O", 0.5975, 0.3987, 0.7153], ["O", 0.1925, 0.3403, 0.8861], ["Tb", 0.0345, 0.666, 0.8121], ["O", 0.9556, 0.0148, 0.864], ["O", 0.4919, 0.7561, 0.9459], ["Tb", 0.8793, 0.6447, 0.6176], ["O", 0.564, 0.3913, 0.8924], ["O", 0.7599, 0.7303, 0.8849], ["Tb", 0.0443, 0.1811, 0.7393], ["O", 0.7785, 0.9863, 0.552], ["Tb", 0.0604, 0.1873, 0.8856], ["Tb", 0.6192, 0.8709, 0.7277], ["O", 0.626, 0.6172, 0.9901], ["O", 0.1257, 0.0045, 0.5679], ["O", 0.0165, 0.0419, 0.491], ["O", 0.5579, 0.5301, 0.4898], ["O", 0.0651, 0.7967, 0.87], ["O", 0.9715, 0.131, 0.6684], ["O", 0.1341, 0.8961, 0.6783], ["Tb", 0.6247, 0.5938, 0.9133], ["O", 0.6333, 0.1339, 0.4677], ["O", 0.4265, 0.2689, 0.6501], ["O", 0.6805, 0.1924, 0.6416]]}, "definitions": "The barrier for holes is the channel's valence edge less the insulator's, and that for electrons is the insulator's conduction edge less the channel's. By our own rule, the glass's valence edge passes over one filled level for every 20 anions, which in oxides usually puts it 0.2 to 0.7 eV under the highest, and with nitrogen can put it further. Its conduction edge passes over up to as many empty levels that are spread over fewer than ten atoms.", "run_times": ["r²SCAN and HSE06 on the channel's crystal in our DFT code (8 atoms): 26 s on 16 vCPUs (Intel Xeon).", "melt, quench and vibrations of the glass with PET-MAD, 6 runs (95 atoms): 2,027 to 2,539 s each on 4 vCPUs (AMD EPYC).", "r²SCAN relaxation of the glass in our DFT code, 6 runs (95 atoms): 109 to 561 s each on 16 vCPUs (AMD EPYC, Intel Xeon).", "levels of the glass in our DFT code, once with HSE06 and twice with dielectric-dependent PBE0, 6 runs (95 atoms): 208 to 405 s each on 16 vCPUs (AMD EPYC).", "melt and quench of the insulator on the channel with PET-MAD, 10 runs (209 atoms): 478 to 1,571 s each on 16 vCPUs (AMD EPYC, Intel Xeon).", "r²SCAN relaxation of the stack in our DFT code, 10 runs (209 atoms): 155 to 253 s each on 16 vCPUs (AMD EPYC, Intel Xeon)."]}